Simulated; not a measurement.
{"formula": "BaMnFeF7", "space_group": "P2_1/c", "property": "surface energy and band edges", "of": {"face": "(1 0 -2)", "termination": "F, with F at 0.44 Å, F at 0.79 Å and F at 1.11 Å beneath it as cut"}, "method": {"name": "r²SCAN+U (U = 1.7 eV on Mn and 2.5 eV on Fe) on a slab, with HSE06 for the band edges that are marked so", "program": "dft", "known_error": "Magnets with a gap are untested, and on ten faces of other crystals ionisation energies were on average 0.8 eV too low in r²SCAN and 0.4 eV off in HSE06, and up to 1.7 and 1.1 too low. No slab in those tests had a U."}, "notes": ["The slab was started in the crystal's magnetic order, and no other was tried at the face.", "The moments are sizes, for each element's outermost atoms, however deep those lie. Each is within a sphere whose radius is about 0.4 of its atom's shortest bond, so a change in that bond at the face changes the value by that alone.", "The cut isn't flat, but goes round some atoms.", "The cut breaks 7.9 Ba–F (2.67 to 3.08 Å) and 5.3 Mn–F (2.10 to 2.13 Å) bonds per nm², for the two new faces together.", "With a U, the d or f electrons at a face may have several states, and no other was sought.", "The slab is bare and stoichiometric. A learned potential (PET-OMat) chose its cut and starting positions, from which r²SCAN+U relaxed it, with its middle held. A reconstruction may have been missed.", "The remaining notes are on the crystal's structure and ground state.", "In our tests on five chlorides and bromides, the gap in r²SCAN with a U was up to 1.5 eV too narrow. We have tested no fluoride, whose gap may be several eV too narrow.", "r²SCAN+U can choose the wrong magnetic order, or give one to a crystal that really has none."], "structure": {"cell": {"a": 5.513, "b": 10.99, "c": 9.16, "beta": 94.55}, "sites": [["Ba", "4e", 0.2277, 0.1678, 0.0411], ["Mn", "4e", 0.188, 0.5642, 0.1197], ["Fe", "4e", 0.3058, 0.6214, 0.7349], ["F", "4e", 0.013, 0.5185, 0.7176], ["F", "4e", 0.0988, 0.735, 0.2129], ["F", "4e", 0.1423, 0.1, 0.5076], ["F", "4e", 0.2871, 0.5961, 0.5235], ["F", "4e", 0.3433, 0.6471, 0.9429], ["F", "4e", 0.4056, 0.2151, 0.7841], ["F", "4e", 0.4922, 0.0296, 0.2531]], "relaxed_in": "r²SCAN+U (U = 1.7 eV on Mn and 2.5 eV on Fe)", "starting_structure": "a measured one from the Crystallography Open Database", "slab": {"atoms": 200, "thickness_A": 18.3, "surface_cell": {"a": 10.99, "b": 13.76, "gamma": 90.0}}}, "values": {"surface_energy_J_per_m2": 0.39, "ionisation_energy_eV": 6.45, "electron_affinity_eV": 4.65, "ionisation_energy_hse06_eV": 7.17, "electron_affinity_hse06_eV": 4.31, "gap_at_face_eV": 1.8, "tensile_surface_stress_averaged_over_directions_N_per_m": 0.7, "outer_atoms_move_out_from_slab_middle_A": {"F": -0.2}, "moment_within_spheres_of_topmost_atoms_μB": {"Fe": 4.0, "Mn": 4.17}, "their_moment_within_spheres_in_the_crystal_μB": {"Fe": 4.04, "Mn": 4.2}}, "ground_state": {"method": "r²SCAN+U", "program": "dft", "energy_above_hull_meV_per_atom": 0, "magnetic_order": "ferrimagnetic"}, "run_times": {"this_property": ["The learned potential PET-OMat, first guess at the structure, which DFT may not use (40 atoms): 9 s on 4 vCPUs (AMD EPYC).", "The learned potential PET-OMat, screening and relaxations of candidate slabs, 4 runs: from 3.1 min (at most 96 atoms, 1 face) to 16 min (at most 200 atoms, 10 faces) on 16 vCPUs (AMD EPYC), summing to 28 min.", "r²SCAN+U relaxation in a fixed cell, 8 runs (spin-polarised, cell with vacuum): from 42 s (40 atoms, 6 k-points, 7 steps) to 6.9 min (200 atoms, 4 k-points, 7 steps) on 16 vCPUs (AMD EPYC), summing to 19 min.", "r²SCAN+U single point, 15 runs (spin-polarised): from 16 s (40 atoms, 36 k-points) to 4.6 min (200 atoms, 4 k-points, cell with vacuum) on 16 vCPUs (AMD EPYC), summing to 19 min.", "r²SCAN+U single point with band energies, 5 runs (spin-polarised): from 19 s (40 atoms, 16 k-points, bands at 1 k-point) to 16 min (200 atoms, 4 k-points, bands at 12 k-points, cell with vacuum) on 16 vCPUs (AMD EPYC), summing to 30 min.", "HSE06 single point with band energies (40 atoms, 16 k-points, bands at 5 k-points, spin-polarised): 65 s on 32 vCPUs (AMD EPYC).", "HSE06 single point, 4 runs (spin-polarised, cell with vacuum): from 89 s (40 atoms, 6 k-points) to 7.7 min (120 atoms, 2 k-points) on 16 vCPUs (AMD EPYC), summing to 16 min.", "Together these used 31 vCPU-hours.", "These runs were for 4 cuts of its faces together."]}}